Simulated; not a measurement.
{"formula": "CaB2O4", "space_group": "P6_3", "property": "relaxed structure and formation energy", "method": {"name": "r²SCAN", "program": "dft", "known_error": "On oxides and halides in our tests, it missed measured formation enthalpies by 0.07 eV per atom and volumes by 1% on average. Its competing phases and elements may have used any of our builds. Put on one zero, their energies agreed within 0.13 meV per atom in nine of ten, but about one magnetic run in fifty ended in another state."}, "notes": ["A learned potential took the relaxation's first steps, and DFT finished it. No distortion of lower symmetry was looked for, except any that an order of spins or orbitals brings, so the crystal may be unstable against one.", "The hull is built from a list of measured and predicted phases of these elements, in the same method. Most of those were relaxed by a learned potential and then loosely by DFT, which in a few left the potential's cell as it was.", "A label such as Ca1 counts that element's sites, in the structure's order.", "The formation energy is relative to fcc Ca, α-rhombohedral B and O₂ molecules.", "The gap in r²SCAN is typically 20 to 30% too narrow, by our tests."], "structure": {"cell": {"a": 8.894, "c": 7.308}, "sites": [["Ca", "2a", 0, 0, 0], ["Ca", "6c", 0.0339, 0.5168, 0.4649], ["B", "2b", "1/3", "2/3", 0.1812], ["B", "2b", "1/3", "2/3", 0.7958], ["B", "6c", 0.1565, 0.8297, 0.7818], ["B", "6c", 0.1573, 0.8311, 0.1653], ["O", "2b", "1/3", "2/3", 0.9896], ["O", "6c", 0.0079, 0.8185, 0.2625], ["O", "6c", 0.0109, 0.7075, 0.6643], ["O", "6c", 0.0992, 0.7769, 0.9734], ["O", "6c", 0.1858, 0.4972, 0.7288], ["O", "6c", 0.2093, 0.716, 0.2562]], "relaxed_in": "r²SCAN", "before_relaxation": {"source": "a calculated one from the Open Quantum Materials Database", "space_group": "P6_3", "cell": {"a": 8.878, "c": 7.228}, "sites": [["Ca", "2a", 0, 0, 0], ["Ca", "6c", 0.0362, 0.5173, 0.4608], ["B", "2b", "1/3", "2/3", 0.1823], ["B", "2b", "1/3", "2/3", 0.7937], ["B", "6c", 0.158, 0.8306, 0.7791], ["B", "6c", 0.1589, 0.833, 0.1638], ["O", "2b", "1/3", "2/3", 0.9895], ["O", "6c", 0.0091, 0.8202, 0.2626], ["O", "6c", 0.0139, 0.7095, 0.6581], ["O", "6c", 0.0986, 0.7748, 0.9718], ["O", "6c", 0.1833, 0.4977, 0.7258], ["O", "6c", 0.2147, 0.7228, 0.2607]]}}, "values": {"formation_energy_eV_per_atom": -2.905, "energy_above_hull_meV_per_atom": 29, "cohesive_energy_eV_per_atom": 6.6, "band_gap_eV": 6.53, "gap_is_direct": true, "least_direct_gap_eV": 6.53, "density_g_per_cm3": 3.34, "volume_Å3_per_atom": 8.94, "magnetic_order": "none", "dimensions_of_bonding": 3, "is_polar": true, "nearest_neighbours_Å": {"B–O": 1.4, "Ca–O": 2.27}, "neighbours": {"Ca1": "12 O (9 at 2.40 to 2.55 and 3 at 2.91 Å) [distorted CaO₁₂ icosahedron]", "Ca2": "8 O at 2.27 to 2.86 Å [1 more O at 3.00 Å]", "B1, B2, B3 and B4": "4 O at 1.40 to 1.50 Å", "O1": "2 B at 1.40 and 1.42 Å (180° apart) and 3 Ca at 2.83 Å", "O2 and O5": "2 B at 1.46 to 1.50 Å (121 to 131° apart) and 2 Ca at 2.40 to 2.56 Å", "O3": "2 B at 1.47 and 1.48 Å (128° apart) and 3 Ca (1 at 2.32, 1 at 2.86 and 1 at 2.91 Å)", "O4 and O6": "2 B at 1.48 to 1.49 Å (125 to 141° apart) and 2 Ca (1 at 2.27 and 1 at 2.55 to 2.79 Å)"}, "shortest_distances_of_other_pairs_Å": {"Ca–B": 2.79, "Ca–Ca": 3.65}, "lowest_mixture_of_other_formulas": [{"formula": "Ca2B6O11", "space_group": "P2_1/c", "share_of_atoms": 0.679, "formation_energy_eV_per_atom": -2.857, "structure_is_from": "the Materials Project"}, {"formula": "Ca2B2O5", "space_group": "P2_12_12_1", "share_of_atoms": 0.321, "formation_energy_eV_per_atom": -3.066, "structure_is_from": "the Materials Project"}], "energy_above_that_mixture_meV_per_atom": 19}, "measured": ["Measured on CaB2O4 (calciborite, Pccn): density 2.88 g/cm³ (measured specific gravity).", "Measured on CaB2O4 (calciborite, Pccn): density 2.88 g/cm³.", "Measured on Ca(BO2)2 (Pbcn): formation enthalpy -2031 kJ/mol, or -3.0071 eV/atom (298 K).", "Measured on CaB2O4 (orthorhombic): formation enthalpy -2077 kJ/mol (298 K).", "Measured on CaB2O4 (orthorhombic): formation enthalpy -3.075 eV/atom (298 K).", "Measured on CaB2O4 (Pccn): volume 10.35 Å³/atom (diffraction)."], "notes_on_the_results": {"notes": ["Through its 12 O, Ca1 shares faces with 2 Ca and 3 B, edges with 6 B, and corners with 9 Ca and 3 B. Through its 8 O, Ca2 shares edges with 2 Ca and 4 B, and corners with 7 Ca and 8 B. Through their 4 O, B1 to B3 each share edges with 3 Ca, and corners with 3 Ca and 4 B (B–O–B 121 to 180°). Through its 4 O, B4 shares a face with 1 Ca, an edge with 1 Ca, and corners with 4 Ca and 4 B (B–O–B 125 to 141°).", "The crystal lies 29 meV per atom above another structure of this formula, a measured one (COD 9009534) in space group Pccn. That structure has a formation energy of −2.935 eV per atom and 10.3 Å³ per atom, and is listed with 56 atoms in its primitive cell. On its own mesh of k-points, that structure's gap is 6.7 eV in r²SCAN.", "No moments survive from a start with parallel spins.", "The band gap is direct, at Γ."]}, "run_times": {"relaxation_and_ground_state": ["The learned potential PET-MAD, first guess at the structure, which DFT may not use (56 atoms): 18 s on 4 vCPUs (AMD EPYC).", "r²SCAN single point, 2 runs (56 atoms): 11 s (5×5×5 k-mesh) and 24 s (36 k-points, spin-polarised) on 16 vCPUs.", "r²SCAN relaxation (56 atoms, 36 k-points, 6 steps): 38 s on 16 vCPUs (Intel Xeon).", "r²SCAN single point with band energies, 2 runs (56 atoms, 36 k-points): 16 s (bands at 3 k-points) and 34 s (bands at 48 k-points) on 16 vCPUs (Intel Xeon).", "Together these used 34 vCPU-minutes."]}}